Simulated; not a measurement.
{"formula": "YNi4Rh2", "space_group": "I4/mmm", "property": "magnetic ground state among collinear orders", "method": {"name": "r²SCAN", "program": "dft", "known_error": "On metals of V to Ni other than oxides and halides in our tests, it told rightly whether a magnet has a net moment or is an antiferromagnet in 82 of 96, made strong magnets' net moments 14% too large on average, and gave moments to 13 of 22 that have no magnetic order. Its competing phases and elements may have used any of our builds. Put on one zero, their energies agreed within 0.13 meV per atom in nine of ten, but about one magnetic run in fifty ended in another state."}, "notes": ["The moments are spins alone, and a site's is that within a sphere whose radius is about 0.4 of its atom's shortest bond.", "Plain r²SCAN's moments in the antiferromagnetic metals that we tested were about right where the measured ones are large, but 1 to 2 μB too high where those are about 2 μB or less. Plain r²SCAN also gives moments, small or large, to many metals that have no magnetic order."], "caution": "Some of these results are doubtful; see the notes after them.", "values": {"magnetic_order": "antiferromagnetic", "kind_of_order_is_decided_in_this_method": true, "net_moment_μB_per_formula_unit": 0.0, "site_moments_μB": {"Ni": [0.44, -0.44]}, "list_of_orders": [{"order": "the ground state's order (spins opposed in all of the Ni–Ni pairs at 2.71 Å)", "energy_meV_per_magnetic_atom": -3.3}, {"order": "parallel spins (0.4 μB on Rh)", "energy_meV_per_magnetic_atom": 0}, {"order": "spins opposed in half of the Ni–Ni pairs at 2.71 Å (0.3 μB on Ni)", "energy_meV_per_magnetic_atom": 6.4}, {"order": "no moments", "energy_meV_per_magnetic_atom": 18.2}]}, "structure": {"cell": {"a": 6.174, "c": 5.027}, "sites": [["Y", "2a", 0, 0, 0], ["Ni", "8h", 0.3077, 0.3077, 0], ["Rh", "4d", 0, 0.5, 0.25]], "relaxed_in": "r²SCAN", "starting_structure": "a calculated one from the Alexandria database"}, "ground_state": {"method": "r²SCAN", "program": "dft", "energy_above_hull_meV_per_atom": 94}, "notes_on_the_results": {"notes": ["By their coarse meshes of k-points, the list's energies can be several meV off.", "Spins are parallel out to 2.37 Å, and opposed in all of the Ni–Ni pairs at 2.71 Å and in none at 3.36 Å. The spins form alternating (001) layers, 2.5 Å apart. DFT often gives a metal weak moments that the real one lacks, so this one's may not be real.", "This is the lowest state found from 21 collinear starts. The list's distances and energies, per Ni, are from rougher runs with fewer k-points, on the structure relaxed from parallel spins. With the two compared states relaxed and with the full k-points, this state lies 4.2 meV per Ni below parallel spins."]}}